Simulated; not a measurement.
{"formula": "Li2ScPuTe4", "space_group": "P2/m", "property": "Bader charges", "method": {"name": "r²SCAN+rVV10, with Bader's analysis of the density", "program": "our DFT code", "known_error": "In our tests on over 100 crystals, our DFT code's and VASP's mean charges of an element differed by 0.01 e in the median, and by about 0.3 e at most, in perchlorates, where our DFT code's match a calculation with all the electrons."}, "notes": ["A Bader charge is not an oxidation state: in a salt it's usually smaller, and in an alloy it also counts how the atoms share the space.", "Our own script averages the atoms' charges, and gives any maximum of the density on a bond between two like atoms of a non-metal or metalloid to those atoms.", "The values leave out spin–orbit coupling.", "The remaining notes are on the crystal's structure and ground state.", "A partly filled 5f shell has several states in r²SCAN, and a calculation can end in one that is up to 0.1 eV per atom above the lowest, with another gap and another ranking of the magnetic orders.", "With moments on an open 5f shell, the gap in r²SCAN+rVV10 was typically one to two thirds of HSE06's in our tests, both without spin–orbit coupling, which may narrow them.", "r²SCAN+rVV10 can choose the wrong magnetic order, or give one to a crystal that really has none."], "caution": "The crystal's structure or ground state is in some doubt; see the notes after the results.", "structure": {"cell": {"a": 7.36, "b": 4.276, "c": 7.479, "beta": 109.43}, "sites": [["Li", "1a", 0, 0, 0], ["Li", "1f", 0, 0.5, 0.5], ["Sc", "1e", 0.5, 0.5, 0], ["Pu", "1g", 0.5, 0, 0.5], ["Te", "2m", 0.2533, 0, 0.7661], ["Te", "2n", 0.2448, 0.5, 0.2325]], "relaxed_in": "r²SCAN+rVV10", "starting_structure": "a calculated one from the Alexandria database"}, "values": {"mean_charges_e": {"Li": 0.9, "Sc": 1.71, "Pu": 1.57, "Te": -1.27}, "mean_basin_volumes_Å3": {"Li": 4.3, "Sc": 12.1, "Pu": 22.5, "Te": 44.7}}, "ground_state": {"method": "r²SCAN+rVV10", "program": "our DFT code", "energy_above_hull_meV_per_atom": 25, "magnetic_order": "antiferromagnetic"}, "notes_on_the_results": {"notes": ["The remaining notes are on the crystal's structure and ground state.", "The ground state's moments on plutonium are the spins alone, without the orbital moments that spin–orbit coupling brings. The real moments on plutonium, and their order, may be quite different, or they may vanish.", "In rougher runs, whose k-points may differ, another magnetic order lies only 2.0 meV per Pu above the one that is given, and has a gap in r²SCAN+rVV10 that is about 0.3 eV narrower."]}, "run_times": {"this_property": ["Our DFT code, r²SCAN+rVV10 single point with Bader charges (16 atoms, 105 k-points, spin-polarised): 5.0 min on 16 vCPUs (Intel Xeon)."]}}